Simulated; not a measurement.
{"formula": "BaRuIrP2", "space_group": "I-4m2", "property": "electric field gradients and quadrupole couplings", "method": {"name": "r²SCAN", "program": "dft", "known_error": "These runs use's own PAW data, which differ from the ground state's."}, "notes": ["The gradients are for atoms at rest. Vzz is the tensor's principal value of largest size. A coupling is the size of eQVzz/h, for the isotope's tabulated quadrupole moment Q (Stone, IAEA, INDC(NDS)-0833, 2021).", "Spin–orbit coupling is left out, which can move the gradients at and beside Ir. In our tests it moved some heavy elements' by next to nothing, and Bi's in Bi₂Se₃ by over half."], "caution": "Some of these results are doubtful; see the notes after them.", "values": {"sites": {"Ba": {"Vzz_1e21_V_per_m2": -10.2, "asymmetry": 0.0, "isotope": "137Ba", "quadrupole_coupling_size_MHz": 57.9, "highest_NQR_line_MHz": 29.0}, "Ru": {"Vzz_1e21_V_per_m2": 2.02, "asymmetry": 0.0, "isotope": "101Ru", "quadrupole_coupling_size_MHz": 22.4, "highest_NQR_line_MHz": 6.73}, "Ir": {"Vzz_1e21_V_per_m2": 15.7, "asymmetry": 0.0, "Vzz_axis": "along c", "isotope": "191Ir", "quadrupole_coupling_size_MHz": 310, "highest_NQR_line_MHz": 155}, "P": {"Vzz_1e21_V_per_m2": -2.79, "asymmetry": 0.85}}}, "structure": {"cell": {"a": 3.996, "c": 12.544}, "sites": [["Ba", "2a", 0, 0, 0], ["Ru", "2c", 0, 0.5, 0.25], ["Ir", "2d", 0, 0.5, 0.75], ["P", "4e", 0, 0, 0.3457]], "relaxed_in": "r²SCAN", "starting_structure": "a calculated one from the Open Quantum Materials Database"}, "ground_state": {"method": "r²SCAN", "program": "dft", "energy_above_hull_meV_per_atom": 0, "magnetic_order": "none"}, "notes_on_the_results": {"notes": ["By Löwdin's projections in the DFT code, Ir's d orbitals hold 8.07 electrons, and dxy + dx²−y² − (dxz + dyz)/2 − dz² is −0.21, with z along the axis of Vzz. These counts move charge from anions to cations, so they compare only between sites with like neighbours, and to about 0.03 electron. A positive imbalance makes Vzz more positive, but uneven p orbitals, which aren't counted, often outweigh it.", "The gradient at Ir is less sure than the known error says.", "At Ba, Ru and P, a coarser mesh of k-points may change the gradient by up to a quarter, or by 0.04 × 10²¹ V/m² where it is small.", "Where the asymmetry is near 1, Vzz's sign and axis say little."]}, "run_times": {"this_property": ["r²SCAN single point with electric field gradients (5 atoms, 3,969 k-points): 28 s on 4 vCPUs (Intel Xeon).", "r²SCAN single point with electric field gradients on a coarser k-mesh as a check (5 atoms, 1,944 k-points): 11 s on 4 vCPUs (AMD EPYC).", "r²SCAN single point (5 atoms, 972 k-points): 16 s on 4 vCPUs (AMD EPYC).", "Together these used 3.7 vCPU-minutes."]}}